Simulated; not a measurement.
{"formula": "K2Sn(NH2)6", "space_group": "R-3", "property": "spin–orbit splittings at the band edges", "method": {"name": "r²SCAN with spin–orbit coupling", "program": "dft", "known_error": "In our tests on 11 semiconductors with no atom heavier than tellurium, r²SCAN's split-off energies were typically 5% under the measured ones (in Carrier and Wei, arXiv:cond-mat/0403409), while its gaps are usually too narrow, and its spin splittings have had only one test against measurement (Sakano et al., arXiv:1205.3005)."}, "notes": ["The bands, and so the gap, were made self-consistent with spin–orbit coupling, with no atom moved.", "The crystal has an inversion, which with time reversal keeps every level twofold, so no band's spins are split.", "The remaining notes are on the crystal's structure and ground state.", "The gap in r²SCAN is typically 20 to 30% too narrow, by our tests."], "values": {"r²SCAN_gap_without_the_coupling_eV": 2.96, "r²SCAN_gap_with_the_coupling_eV": 2.96, "valence_top_at": "Γ", "conduction_bottom_at": "Γ", "valence_spin_splitting_meV": 0, "valence_spin_splitting_coefficient_α_eV_Å": 0, "conduction_spin_splitting_meV": 0, "conduction_spin_splitting_coefficient_α_eV_Å": 0}, "structure": {"cell": {"a": 6.317, "c": 20.026}, "sites": [["K", "6c", 0, 0, 0.178], ["Sn", "3a", 0, 0, 0], ["N", "18f", 0.003, 0.2795, 0.0657], ["H", "18f", 0.0421, 0.7636, 0.2957], ["H", "18f", 0.0692, 0.5534, 0.2584]], "relaxed_in": "r²SCAN", "starting_structure": "a calculated one from the Materials Project"}, "ground_state": {"method": "r²SCAN", "program": "dft", "energy_above_hull_meV_per_atom": 0, "magnetic_order": "none"}, "notes_on_the_results": {"notes": ["Without the coupling, neither edge is a threefold level that lies clear of the other bands, so no split-off energy is given."]}, "run_times": {"this_property": ["r²SCAN+SOC single point with band energies (21 atoms, 50 k-points, with a search for the band edges over many further k-points): 10 s on 16 vCPUs (AMD EPYC)."]}}